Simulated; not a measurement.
{"formula": "Na2PuBr2Cl4", "space_group": "C2/m", "property": "effective masses", "method": {"name": "r²SCAN+rVV10 without spin–orbit coupling or phonons, as the bare bands' conductivity masses, averaged over each edge's carriers at 300 K", "program": "The DFT code and BoltzTraP2 26.3.1", "known_error": "We have no test on magnets or on bands as narrow as its electrons', whose masses depend strongly on the functional, and whose real carriers often hop as small polarons."}, "notes": ["A carrier's mass is the harmonic mean over directions.", "The distance to the next band is the least at one k-point, among the states within 0.1 eV of the edge.", "A density-of-states mass is that of one band with both spins which would hold as many carriers.", "The moments are held in their order, which a real crystal may have lost at 300 K. Another order, even of nearly the same energy, can halve or double a heavy mass.", "Values are capped at 50 mₑ. A heavier mass is only rough, and the interpolation's noise can make it far too light.", "In reality an actinide's 5f bands are much changed by spin–orbit coupling and by correlation, which are left out, so the figures for any edge that is made of them are only a rough guide.", "Coordinates of k are in the reciprocal axes of the conventional cell.", "The remaining notes are on the crystal's structure and ground state.", "A partly filled 5f shell has several states in r²SCAN, and a calculation can end in one that is up to 0.1 eV per atom above the lowest, with another gap and another ranking of the magnetic orders.", "r²SCAN puts the filled 5f levels of plutonium too high and the empty ones too low, so the real gap may be much wider than r²SCAN's, as it was by 1.5 to 2 eV in our tests of three dioxides.", "r²SCAN+rVV10 can choose the wrong magnetic order, or give one to a crystal that really has none."], "caution": "Some of these results are doubtful; see the notes after them.", "structure": {"cell": {"a": 12.04, "b": 7.289, "c": 6.74, "beta": 119.7}, "sites": [["Na", "4i", 0.2486, 0, 0.659], ["Pu", "2a", 0, 0, 0], ["Br", "4i", 0.2489, 0, 0.0899], ["Cl", "8j", 0.0738, 0.2442, 0.3238]], "relaxed_in": "r²SCAN+rVV10", "starting_structure": "a calculated one, made by putting other elements into a structure from the Materials Project or the Crystallography Open Database and relaxing it with the learned potential PET-OMat"}, "values": {"electron_mass_mₑ": 30, "electron_masses_by_direction_mₑ": {"at 27° from the normal to the ab plane": 14, "along b": 37, "at 6° from [10−1]": "over 50"}, "electron_density_of_states_mass_mₑ": 12, "effective_density_of_conduction_states_at_300_K_per_cm3": 1e+21, "conduction_bottom_at": "zone-boundary point k = (0, 0, 0.5)", "distance_to_the_next_conduction_band_of_its_spin_eV": 0.3, "distance_to_the_conduction_bottom_of_the_other_spin_eV": 1.07, "hole_mass_mₑ": 2.0, "hole_masses_by_direction_mₑ": {"along b": 1.1, "at 3° from a": 1.9, "at 3° from the normal to the ab plane": 17}, "hole_density_of_states_mass_mₑ": 1.8, "effective_density_of_valence_states_at_300_K_per_cm3": 5.9e+19, "valence_top_at": "Γ", "distance_to_the_next_valence_band_of_its_spin_eV": 0.07, "distance_to_the_valence_top_of_the_other_spin_eV": 0.29}, "ground_state": {"method": "r²SCAN+rVV10", "program": "dft", "energy_above_hull_meV_per_atom": 27, "magnetic_order": "ferromagnetic", "kind_of_order_is_decided_in_this_method": false}, "notes_on_the_results": {"notes": ["Electrons, whose edge lies at the zone-boundary point k = (0, 0, 0.5): 13.9 mₑ at 27° from the normal to the ab plane, 36.7 along b and 500 at 6° from [10−1], with a harmonic mean of 29.7. Their density-of-states mass, that of one band with both spins which would hold as many carriers as all their valleys do, is 11.6 mₑ. At the edge's own wavevector, the next band of its spin lies 0.39 eV higher. Among the states within 0.1 eV of the edge, that vertical distance falls to about 0.30 eV. The other spin's edge lies about 1.07 eV higher.", "The gap of these bands, 0.86 eV, is well under HSE06's, 1.97, so their edges may be other states than the real ones, or have other shapes.", "The remaining notes are on the crystal's structure and ground state.", "The ground state's moments on plutonium are the spins alone, without the orbital moments that spin–orbit coupling brings. The real moments on plutonium, and their order, may be quite different, or they may vanish.", "The magnetic order is undecided, since the lowest states are too close to rank with confidence.", "The gap depends on the order: in r²SCAN+rVV10 and on the same k-points, another state, with opposed spins and no net moment, has a gap that is 0.13 eV wider."]}, "run_times": {"this_property": ["r²SCAN+rVV10 single point with band energies, 5 runs (9 atoms, 6×6×6 k-mesh, spin-polarised): from 29 s (bands at 59 k-points) to 2.2 min (bands at 320 k-points) on 16 vCPUs, summing to 7.7 min.", "BoltzTraP2, band interpolation and Boltzmann transport (9 atoms, 7 bands, 567 irreducible k-points): 6 s on 4 vCPUs (Intel Xeon).", "Together these used 2.1 vCPU-hours."]}}